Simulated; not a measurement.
{"formula": "Cs4AtCl3", "space_group": "Cmmm", "property": "electric field gradients and quadrupole couplings", "method": {"name": "r²SCAN+rVV10", "program": "dft", "known_error": "In our tests on 74 crystals, 83 quadrupole couplings of various elements lay typically 10% from the measured ones, and within 25% four times in five, though small ones can be far off."}, "notes": ["The gradients are for atoms at rest. Vzz is the tensor's principal value of largest size. A coupling is the size of eQVzz/h, for the isotope's tabulated quadrupole moment Q (Stone, IAEA, INDC(NDS)-0833, 2021). A site's number counts its element's sites in the structure's order.", "Spin–orbit coupling is left out, which can move the gradients at and beside At. In our tests it moved some heavy elements' by next to nothing, and Bi's in Bi₂Se₃ by over half.", "We haven't compared a gradient at At with measurement, so the known error doesn't cover it.", "The remaining notes are on the crystal's structure and ground state.", "Nearly all the compounds of At from which the hull is built are copies of like elements' compounds, so a missing competing phase is likelier than usual.", "Spin–orbit coupling, left out unless a result names it, is strong in At. In our r²SCAN tests it raised four astatides' formation energies by 0.2 eV per At atom, lowered KAtF₄'s by as much, and narrowed the astatides' gaps by up to 0.9 eV.", "The gap in r²SCAN+rVV10 is typically 20 to 30% too narrow, by our tests.", "With spin–orbit coupling a gap in r²SCAN+rVV10 is usually too narrow, so it needn't be nearer the real one than the gap without."], "caution": "Some of these results are doubtful; see the notes after them.", "values": {"sites": {"Cs1": {"Vzz_1e21_V_per_m2": 1.83, "asymmetry": 0.91, "isotope": "133Cs", "quadrupole_coupling_size_MHz": 0.152, "highest_NQR_line_MHz": 0.03}, "Cs2": {"Vzz_1e21_V_per_m2": -1.64, "asymmetry": 0.17, "isotope": "133Cs", "quadrupole_coupling_size_MHz": 0.136, "highest_NQR_line_MHz": 0.029}, "At": {"Vzz_1e21_V_per_m2": 3.46, "asymmetry": 0.71}, "Cl1": {"Vzz_1e21_V_per_m2": -0.26, "asymmetry": 0.86, "Vzz_axis": "along a", "isotope": "35Cl", "quadrupole_coupling_size_MHz": 0.504, "highest_NQR_line_MHz": 0.282}, "Cl2": {"Vzz_1e21_V_per_m2": 0.59, "asymmetry": 0.87, "Vzz_axis": "at 59° to its shortest bond (to Cs)", "isotope": "35Cl", "quadrupole_coupling_size_MHz": 1.17, "highest_NQR_line_MHz": 0.653}}}, "structure": {"cell": {"a": 10.121, "b": 14.341, "c": 5.07}, "sites": [["Cs", "4g", 0.2251, 0, 0], ["Cs", "4j", 0, 0.2383, 0.5], ["At", "2c", 0.5, 0, 0.5], ["Cl", "2d", 0, 0, 0.5], ["Cl", "4e", 0.25, 0.25, 0]], "relaxed_in": "r²SCAN+rVV10", "starting_structure": "a guess, made by putting other elements into another crystal's structure, with its cell estimated from like compounds, by learned potentials and a fit to DFT's volumes"}, "ground_state": {"method": "r²SCAN+rVV10", "program": "dft", "energy_above_hull_meV_per_atom": 67, "magnetic_order": "none"}, "notes_on_the_results": {"notes": ["By Löwdin's projections, Cl1's p orbital along the axis of Vzz holds 1.83 electrons, and the two across it 1.82 each on average; Cl2's p orbital along the axis of Vzz holds 1.84 electrons, and the two across it 1.85 each on average. These counts move charge from anions to cations, so they compare only between sites with like neighbours, and to about 0.03 electron. In our tests an imbalance of under 0.2 electron followed the gradient poorly.", "Where the asymmetry is near 1, Vzz's sign and axis say little."]}, "run_times": {"this_property": ["r²SCAN+rVV10 single point with electric field gradients (8 atoms, 120 k-points): 24 s on 4 vCPUs (Intel Xeon).", "r²SCAN+rVV10 single point (8 atoms, 120 k-points): 25 s on 4 vCPUs (Intel Xeon).", "Together these used 3.3 vCPU-minutes."]}}